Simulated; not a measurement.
{"formula": "LiGdOS", "space_group": "P4/nmm", "property": "Mössbauer parameters", "of": {"nucleus": "155Gd"}, "method": {"name": "r²SCAN", "program": "dft", "known_error": "In our tests its isomer shifts missed 17 measured ones by 0.02 mm/s on average, of a range of 0.7."}, "notes": ["The parameters are for atoms at rest. Velocities are for the γ ray of 86.5 keV. The coupling is eQVzz, for the ground level's tabulated quadrupole moment Q of +1270 mb (Stone, IAEA, INDC(NDS)-0833, 2021).", "The isomer shift is against a source in SmPd₃, from the density at the nucleus by a straight line that is fitted to the measured shifts of 17 sites. Thirteen of those sites are in closely related silicides, and none is in an oxide. In our tests on three metals, Vzz was 0.4 to 1.6 times the measured one.", "Spin–orbit coupling is left out, which can move the gradients at and beside Gd. In our tests it moved some heavy elements' by next to nothing, and Bi's in Bi₂Se₃ by over half.", "The gradients are those of the magnetic state, whose order, uneven filling of the orbitals or slight distortion can give a site a gradient or an asymmetry that the structure's symmetry forbids.", "The remaining notes are on the crystal's structure and ground state.", "The gap in r²SCAN is typically 20 to 30% too narrow, by our tests.", "r²SCAN can choose the wrong magnetic order, or give one to a crystal that really has none."], "values": {"sites": {"Gd": {"isomer_shift_mm_per_s": 0.51, "quadrupole_coupling_mm_per_s": 6.15, "Vzz_1e21_V_per_m2": 14.0, "asymmetry": 0, "Vzz_axis": "along c"}}}, "structure": {"origin_choice": 2, "cell": {"a": 3.863, "c": 8.596}, "sites": [["Li", "2a", 0.75, 0.25, 0], ["Gd", "2c", 0.25, 0.25, 0.3642], ["O", "2b", 0.75, 0.25, 0.5], ["S", "2c", 0.25, 0.25, 0.83]], "relaxed_in": "r²SCAN", "starting_structure": "a calculated one from the Open Quantum Materials Database"}, "ground_state": {"method": "r²SCAN", "program": "dft", "energy_above_hull_meV_per_atom": 41, "magnetic_order": "antiferromagnetic"}, "notes_on_the_results": {"notes": ["No hyperfine field is given, since in our tests at Eu and Gd its contact part was 3 to 8 times the whole measured field."]}, "run_times": {"this_property": ["r²SCAN single point with electric field gradients (8 atoms, 294 k-points, spin-polarised): 48 s on 4 vCPUs (Intel Xeon)."]}}